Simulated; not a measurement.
{"material": "P2₁/c Pd₇Se₂(001) on Fm-3m LaSe(100)", "family": "joints between two conductors", "design": {"substrate": "LaSe", "film": "Pd7Se2", "fit": 1}, "method": "One abrupt interface between two stoichiometric slabs in vacuum, at 0 K, with the film strained to the substrate. Indices are on the axes of each space group's standard setting. Each crystal was relaxed beforehand in r²SCAN+rVV10 in VASP. The learned potential PET-MAD ranked its faces and endings, and with D3 chose the arrangement, and but for magnetic metals and some other magnets set the film's thinning and inner displacements and each slab's far face, which DFT holds as they are. r²SCAN+rVV10 in our DFT code (PAW, 480 eV, dipole correction) relaxed up to 6 Å on each side of the interface, and the same atoms of each slab alone, for up to three pairs of endings. The values are those of the pair with the highest work of separation less the cost of its two cuts, which is the potential's less what the bare slabs gain in DFT.", "check_against_measurements": {"summary": "The works were compared with published values for 30 pairs. The 6 pairs of solid elements, whose values rest on estimated surface energies, were 0.27 J/m² off (root mean square), but the 24 of a metal on a carbide, nitride or boride, mostly measured as liquid drops and then raised by 28% (the median by which the solid metals' calculated surface energies exceed their liquids' measured surface tensions), were 1.3 J/m² too high on average, and their differences hardly beat predicting none (1.15 against 1.26 J/m²). The work functions of 41 faces, nearly all of elements, were 0.31 eV off, and 0.11 eV too low on average. Works between other compounds, and the distance, are unchecked. About a fifth of the library was added after this comparison: most of its magnets, ordered alloys and semimetals, every crystal of over 24 atoms, and those with Pr, Nd or a noble gas.", "properties": {"work of separation": {"bar": "missed, with an error in a change of 1.18 J/m², against a bar of 0.45 and 1.44 for predicting no change", "least_change_taken_as_resolved": "1.45 J/m²"}, "contact potential": {"bar": "missed, with an error in a change of 0.41 eV, against a bar of 0.30 and 0.82 for predicting no change", "least_change_taken_as_resolved": "0.45 eV"}}}, "warnings": ["Nothing tests how far the two crystals would react in time, or whether this interface could be grown. Other faces, endings or oxygen contents can give very different values."], "caution": "Some of these results are doubtful; see the notes after them.", "substrate": {"formula": "LaSe", "space_group": "Fm-3m", "lattice_lengths_A": [6.083, 6.083, 6.083], "face": "(100)", "cells_in_the_ending": 1, "outer_planes_before_relaxing": "LaSe, LaSe at 3.0 Å", "on_the_relaxed_bare_face": "each element's outermost atom lies at a depth of 0.0 Å for Se and 0.3 Å for La", "bare_work_function_eV": 2.29}, "film": {"formula": "Pd7Se2", "space_group": "P2_1/c", "lattice_lengths_A": [5.568, 5.364, 9.458], "face": "(001)", "cells_in_the_ending": 1, "outer_planes_before_relaxing": "Pd, Pd at 0.7 Å, PdSe at 1.3 Å, Pd at 2.0 Å", "on_the_relaxed_bare_face": "each element's outermost atom lies at a depth of 0.0 Å for Se and 0.4 Å for Pd", "note": "The lattice lengths are the unstrained crystal's, and the bare levels the strained film's.", "bare_work_function_eV": 5.0}, "fit": "5 cells of Pd₇Se₂(001) on 8 of LaSe(100), with [2-10] along [001], in 148.0 Å² and 199 atoms; the film is strained by +1.4% and −2.3% in the plane and +0.7% along its normal", "values": {"work_of_separation_J_per_m2": 2.27, "shortest_distance_across_A": 2.43, "contact_potential_eV": 2.71}, "standard_errors": {}, "definitions": {"work_of_separation_J_per_m2": "The energy to part the interface into two relaxed slabs, with the film still strained.", "shortest_distance_across_A": "The shortest distance between an atom of the substrate and one of the film.", "contact_potential_eV": "The film's work function less the substrate's, on the bare faces that join."}, "search": ["the learned potential PET-MAD, with D3's dispersion, relaxed 32 placings of 2 pairs of endings, and has a work of separation of 2.30 J/m² for this one", "LaSe ends, before relaxing and in one cell of its face, in LaSe, LaSe at 3.0 Å", "Pd₇Se₂ ends, before relaxing and in one cell of its face, in Pd, Pd at 0.7 Å, PdSe at 1.3 Å, Pd at 2.0 Å"], "other_endings": ["in the same DFT with Pd₇Se₂ ending in Pd, PdSe at 0.6 Å, Pd at 1.3 Å, Pd at 2.1 Å, which ranks 0.32 J/m² behind: contact potential +2.80 eV and work of separation 1.94 J/m², with a bare work function of 5.08 eV for Pd₇Se₂ and Pd–Se nearest across (its joined cell's furthest atom, of Pd, moved 1.82 Å; less sure, for a rearranged joined cell and a slab that may have changed form)"], "bonding": "shortest distance across 2.43 Å (Pd–Se, the film's atom first); contacts within 1.17 times their covalent radii and 0.7 Å of both atoms' shortest: Pd–Se 3.4 per nm² at 2.43–2.63 Å, Pd–La 12.8 per nm² at 2.60–3.42 Å, Se–La 5.4 per nm² at 2.85–3.33 Å", "structure": {"cell_A": [[8.603, 8.603, 0.0], [-8.603, 8.603, 0.0], [0.0, 0.0, 38.4]], "symbols": "La Se La Se La Se La Se La Se La Se La Se La Se La Se La Se La Se La Se La Se La Se La Se La Se La Se La Se La Se La Se La Se La Se La Se La Se La Se La Se La Se La Se La Se La Se La Se La Se Pd Se Pd Pd Pd Pd Se Pd Pd Pd Se Pd Pd Pd Pd Se Pd Pd Pd Se Pd Pd Pd Pd Se Pd Pd Pd Se Pd Pd Pd Pd Se Pd Pd Pd Se Pd Pd Pd Pd Se Pd Pd Pd Se Pd Pd Pd Pd Se Pd Pd Pd Se Pd Pd Pd Pd Se Pd Pd Pd Se Pd Pd Pd Pd Se Pd Pd Pd Se Pd Pd Pd Pd Se Pd Pd Pd Se Pd Pd Pd Pd Se Pd Pd Pd Se Pd Pd Pd Pd Se Pd Pd Pd Se Pd Pd Pd Pd Se Pd Pd Pd Se Pd Pd Pd Pd Se Pd Pd Pd Se Pd Pd Pd Pd Se Pd Pd Pd Se Pd Pd Pd Pd Se Pd Pd", "substrate_atoms": 64, "positions_from_the_learned_potential_A": [[-2.15, 6.46, 6.91], [-4.3, 4.31, 6.61], [-4.3, 4.3, 9.76], [-2.15, 6.46, 9.81], [-2.18, 6.46, 12.79], [4.28, 12.9, 12.94], [4.28, 12.82, 16.41], [-2.21, 6.51, 15.76], [-2.15, 10.76, 6.91], [-4.3, 8.61, 6.61], [-4.3, 8.61, 9.76], [-2.15, 10.76, 9.81], [-2.13, 10.78, 12.77], [-4.31, 8.62, 12.91], [-4.15, 8.77, 16.1], [-2.04, 10.84, 15.67], [2.15, 2.16, 6.91], [-0.0, 0.01, 6.61], [-0.0, 0.0, 9.76], [2.15, 2.15, 9.81], [2.14, 2.17, 12.8], [-8.6, 8.6, 12.84], [-7.98, 8.79, 17.46], [2.18, 2.2, 15.76], [2.15, 6.46, 6.91], [-0.0, 4.31, 6.61], [-0.0, 4.3, 9.76], [2.15, 6.46, 9.81], [2.17, 6.45, 12.83], [-0.01, 4.32, 12.91], [-0.12, 4.32, 16.14], [2.22, 6.48, 15.74], [2.15, 10.76, 6.91], [-0.0, 8.61, 6.61], [-0.0, 8.61, 9.76], [2.15, 10.76, 9.81], [2.15, 10.73, 12.84], [0.0, 8.59, 12.92], [0.04, 8.57, 16.41], [2.09, 10.76, 15.81], [-6.45, 6.46, 6.91], [-0.0, 12.91, 6.61], [-0.0, 12.91, 9.76], [-6.45, 6.46, 9.81], [2.13, 15.05, 12.88], [0.02, 12.9, 12.85], [-0.12, 12.92, 16.93], [2.09, 15.07, 15.83], [6.45, 6.46, 6.91], [4.3, 4.31, 6.61], [4.3, 4.3, 9.76], [6.45, 6.46, 9.81], [-2.13, 15.05, 12.85], [-4.29, 12.9, 12.85], [4.1, 4.32, 16.95], [-2.28, 14.82, 15.74], [-2.15, 2.16, 6.91], [4.3, 8.61, 6.61], [4.3, 8.61, 9.76], [-2.15, 2.15, 9.81], [6.45, 10.74, 12.8], [4.31, 8.59, 12.9], [4.46, 8.51, 16.68], [6.41, 10.71, 15.68], [0.29, 1.9, 31.07], [1.99, 3.54, 31.79], [-5.49, 10.37, 30.61], [-4.74, 6.48, 30.4], [-7.13, 8.11, 29.88], [1.16, 2.5, 28.62], [-4.79, 8.57, 29.08], [-4.57, 11.18, 28.14], [-3.66, 6.88, 27.62], [-6.15, 9.12, 27.03], [2.32, 3.07, 26.43], [-3.5, 9.27, 26.17], [-5.68, 6.86, 25.62], [-8.03, 8.4, 24.8], [-6.01, 10.31, 24.26], [-4.52, 8.33, 23.99], [-2.96, 10.29, 23.46], [-6.34, 7.21, 22.85], [0.48, 0.74, 22.27], [2.1, 2.98, 21.44], [-5.12, 9.54, 21.64], [-3.05, 11.54, 20.76], [-7.06, 7.87, 20.12], [0.52, 1.89, 19.84], [-5.11, 8.13, 18.7], [-5.18, 10.66, 18.97], [-2.37, 10.76, 18.08], [-1.43, 13.94, 31.07], [0.26, 15.59, 31.79], [1.39, 13.81, 30.61], [2.14, 9.92, 30.4], [-0.24, 11.55, 29.88], [-0.56, 14.54, 28.62], [2.1, 12.01, 29.08], [2.32, 14.62, 28.14], [3.22, 10.32, 27.62], [0.73, 12.57, 27.03], [0.6, 15.12, 26.43], [3.38, 12.71, 26.17], [1.2, 10.3, 25.62], [-1.14, 11.84, 24.8], [0.88, 13.75, 24.26], [2.37, 11.77, 23.99], [-4.67, 5.13, 23.47], [0.42, 10.76, 22.83], [-1.12, 13.02, 22.22], [0.17, 15.28, 21.77], [1.78, 13.12, 21.51], [-4.7, 6.34, 20.64], [-0.3, 11.33, 20.04], [-0.26, 14.07, 19.64], [1.94, 12.03, 19.26], [2.29, 14.32, 18.32], [-3.38, 6.21, 18.07], [-3.15, 8.78, 31.07], [-1.46, 10.42, 31.79], [-0.33, 8.65, 30.61], [0.42, 4.76, 30.4], [-1.96, 6.39, 29.88], [-2.28, 9.38, 28.62], [0.38, 6.85, 29.08], [0.6, 9.46, 28.14], [1.5, 5.16, 27.62], [-0.99, 7.4, 27.03], [-1.12, 9.96, 26.43], [1.66, 7.55, 26.17], [-0.52, 5.14, 25.62], [-2.86, 6.68, 24.8], [-0.84, 8.59, 24.26], [0.65, 6.61, 23.99], [2.19, 8.61, 23.48], [-1.21, 5.48, 22.86], [-2.88, 7.68, 22.28], [-1.49, 9.72, 21.53], [0.13, 7.82, 21.68], [2.02, 9.9, 20.82], [-1.68, 6.34, 20.18], [-3.02, 8.78, 19.77], [0.16, 6.22, 18.56], [-0.26, 8.81, 19.05], [2.35, 9.66, 18.14], [3.74, 12.22, 31.07], [-3.18, 5.26, 31.79], [-2.05, 3.49, 30.61], [7.3, 8.2, 30.4], [4.92, 9.83, 29.88], [-4.0, 4.22, 28.62], [-1.34, 1.69, 29.08], [-1.12, 4.29, 28.14], [8.38, 8.6, 27.62], [5.89, 10.85, 27.03], [-2.84, 4.79, 26.43], [-0.06, 2.39, 26.17], [6.37, 8.58, 25.62], [4.02, 10.12, 24.8], [-2.57, 3.43, 24.26], [-1.08, 1.45, 23.99], [0.52, 3.36, 23.37], [5.6, 9.03, 22.73], [4.02, 11.29, 22.14], [-3.13, 4.73, 21.55], [-1.7, 2.67, 21.47], [0.49, 4.7, 20.74], [4.68, 9.63, 19.85], [4.4, 12.34, 19.33], [6.85, 10.1, 18.88], [-1.52, 3.97, 18.77], [1.44, 3.84, 18.27], [2.02, 7.06, 31.07], [3.71, 8.7, 31.79], [4.83, 6.93, 30.61], [-3.02, 11.64, 30.4], [3.2, 4.66, 29.88], [2.88, 7.66, 28.62], [-3.06, 13.73, 29.08], [5.76, 7.73, 28.14], [-1.94, 12.04, 27.62], [4.17, 5.68, 27.03], [4.04, 8.24, 26.43], [-1.78, 14.43, 26.17], [-3.96, 12.02, 25.62], [2.3, 4.96, 24.8], [4.32, 6.87, 24.26], [-2.8, 13.5, 23.99], [-1.36, 15.52, 23.59], [-4.67, 12.42, 22.84], [2.34, 6.05, 22.25], [3.63, 8.09, 21.47], [5.26, 6.16, 21.67], [7.18, 8.15, 20.46], [3.41, 4.65, 20.03], [2.12, 7.22, 19.65], [-2.57, 13.33, 19.14], [4.77, 6.95, 19.06], [-1.41, 15.77, 17.86]], "relaxed_positions_A": [[-2.15, 6.46, 6.91], [-4.3, 4.31, 6.61], [-4.3, 4.3, 9.76], [-2.15, 6.46, 9.81], [-2.19, 6.45, 12.78], [4.27, 12.89, 12.94], [4.27, 12.79, 16.51], [-2.25, 6.47, 15.74], [-2.15, 10.76, 6.91], [-4.3, 8.61, 6.61], [-4.3, 8.61, 9.76], [-2.15, 10.76, 9.81], [-2.14, 10.76, 12.77], [-4.32, 8.61, 12.9], [-4.22, 8.7, 16.06], [-2.1, 10.81, 15.68], [2.15, 2.16, 6.91], [-0.0, 0.01, 6.61], [-0.0, 0.0, 9.76], [2.15, 2.15, 9.81], [2.13, 2.16, 12.78], [-8.61, 8.6, 12.85], [-8.03, 8.76, 17.45], [2.15, 2.18, 15.72], [2.15, 6.46, 6.91], [-0.0, 4.31, 6.61], [-0.0, 4.3, 9.76], [2.15, 6.46, 9.81], [2.17, 6.45, 12.81], [-0.02, 4.31, 12.92], [-0.1, 4.33, 16.19], [2.24, 6.47, 15.72], [2.15, 10.76, 6.91], [-0.0, 8.61, 6.61], [-0.0, 8.61, 9.76], [2.15, 10.76, 9.81], [2.14, 10.73, 12.84], [-0.01, 8.58, 12.94], [0.0, 8.54, 16.45], [2.06, 10.76, 15.83], [-6.45, 6.46, 6.91], [-0.0, 12.91, 6.61], [-0.0, 12.91, 9.76], [-6.45, 6.46, 9.81], [2.12, 15.04, 12.86], [0.01, 12.89, 12.86], [-0.13, 12.89, 17.02], [2.08, 15.04, 15.83], [6.45, 6.46, 6.91], [4.3, 4.31, 6.61], [4.3, 4.3, 9.76], [6.45, 6.46, 9.81], [-2.14, 15.05, 12.82], [-4.3, 12.9, 12.87], [4.09, 4.27, 16.91], [-2.26, 14.79, 15.74], [-2.15, 2.16, 6.91], [4.3, 8.61, 6.61], [4.3, 8.61, 9.76], [-2.15, 2.15, 9.81], [6.44, 10.73, 12.8], [4.3, 8.59, 12.89], [4.46, 8.47, 16.78], [6.4, 10.7, 15.7], [0.35, 1.9, 31.11], [2.04, 3.54, 31.83], [-5.44, 10.37, 30.65], [-4.69, 6.48, 30.44], [-7.07, 8.11, 29.92], [1.21, 2.5, 28.67], [-4.73, 8.57, 29.12], [-4.51, 11.18, 28.18], [-3.61, 6.88, 27.66], [-6.1, 9.13, 27.07], [2.37, 3.08, 26.47], [-3.45, 9.27, 26.21], [-5.63, 6.86, 25.67], [-7.97, 8.4, 24.84], [-5.95, 10.31, 24.3], [-4.46, 8.33, 24.03], [-2.94, 10.3, 23.48], [-6.29, 7.26, 22.88], [0.45, 0.73, 22.27], [2.13, 2.99, 21.52], [-5.09, 9.56, 21.64], [-3.04, 11.52, 20.77], [-7.04, 7.87, 20.13], [0.57, 1.89, 19.86], [-5.09, 8.19, 18.72], [-5.17, 10.7, 18.98], [-2.34, 10.73, 18.1], [-1.37, 13.95, 31.11], [0.32, 15.59, 31.83], [1.44, 13.81, 30.65], [2.19, 9.92, 30.44], [-0.19, 11.55, 29.92], [-0.51, 14.55, 28.67], [2.15, 12.01, 29.12], [2.37, 14.62, 28.18], [3.27, 10.32, 27.66], [0.78, 12.57, 27.07], [0.65, 15.12, 26.47], [3.43, 12.72, 26.21], [1.26, 10.3, 25.67], [-1.09, 11.84, 24.84], [0.93, 13.76, 24.3], [2.42, 11.78, 24.03], [-4.62, 5.15, 23.51], [0.48, 10.78, 22.85], [-1.12, 13.02, 22.24], [0.22, 15.29, 21.8], [1.77, 13.16, 21.53], [-4.72, 6.33, 20.62], [-0.31, 11.33, 20.06], [-0.35, 14.07, 19.7], [1.94, 12.04, 19.33], [2.26, 14.33, 18.35], [-3.32, 6.26, 18.08], [-3.09, 8.78, 31.11], [-1.4, 10.42, 31.83], [-0.28, 8.65, 30.65], [0.47, 4.76, 30.44], [-1.91, 6.39, 29.92], [-2.23, 9.38, 28.67], [0.43, 6.85, 29.12], [0.65, 9.46, 28.18], [1.55, 5.16, 27.66], [-0.94, 7.41, 27.07], [-1.07, 9.96, 26.47], [1.71, 7.55, 26.21], [-0.46, 5.14, 25.67], [-2.81, 6.68, 24.84], [-0.79, 8.59, 24.3], [0.7, 6.61, 24.03], [2.23, 8.63, 23.51], [-1.19, 5.52, 22.91], [-2.91, 7.67, 22.29], [-1.46, 9.71, 21.58], [0.15, 7.84, 21.71], [2.02, 9.89, 20.81], [-1.64, 6.34, 20.22], [-2.99, 8.79, 19.81], [0.17, 6.24, 18.55], [-0.23, 8.81, 19.05], [2.34, 9.68, 18.14], [3.79, 12.23, 31.11], [-3.12, 5.26, 31.83], [-2.0, 3.49, 30.65], [7.36, 8.2, 30.44], [4.97, 9.83, 29.92], [-3.95, 4.22, 28.67], [-1.29, 1.69, 29.12], [-1.07, 4.29, 28.18], [8.44, 8.6, 27.66], [5.94, 10.85, 27.07], [-2.79, 4.8, 26.47], [-0.01, 2.39, 26.21], [6.42, 8.58, 25.67], [4.07, 10.12, 24.84], [-2.51, 3.43, 24.3], [-1.02, 1.45, 24.03], [0.54, 3.35, 23.43], [5.67, 9.07, 22.74], [4.0, 11.3, 22.16], [-3.12, 4.76, 21.6], [-1.7, 2.68, 21.45], [0.48, 4.67, 20.84], [4.66, 9.65, 19.82], [4.4, 12.37, 19.38], [6.87, 10.17, 18.98], [-1.49, 4.0, 18.78], [1.44, 3.94, 18.38], [2.07, 7.06, 31.11], [3.76, 8.7, 31.83], [4.88, 6.93, 30.65], [-2.97, 11.64, 30.44], [3.25, 4.67, 29.92], [2.94, 7.66, 28.67], [-3.01, 13.73, 29.12], [5.81, 7.74, 28.18], [-1.89, 12.04, 27.66], [4.22, 5.68, 27.07], [4.09, 8.24, 26.47], [-1.73, 14.44, 26.21], [-3.91, 12.02, 25.67], [2.35, 4.96, 24.84], [4.37, 6.87, 24.3], [-2.74, 13.5, 24.03], [-1.31, 15.53, 23.61], [-4.63, 12.46, 22.87], [2.36, 6.08, 22.28], [3.65, 8.12, 21.5], [5.27, 6.2, 21.74], [7.18, 8.13, 20.43], [3.44, 4.66, 20.1], [2.11, 7.23, 19.69], [-2.65, 13.33, 19.16], [4.79, 6.96, 19.15], [-1.42, 15.74, 17.86]], "largest_force_eV_per_A": 0.043}, "notes_on_the_results": {"warnings": ["The joined cell has rearranged, moving an atom of La in LaSe by 1.7 Å and an atom of Pd in Pd₇Se₂ by 1.3 Å, and another search could end elsewhere."]}, "run_times": ["structure search with the learned potential PET-MAD and D3 (199 atoms): 386 s on 16 vCPUs (AMD EPYC).", "r²SCAN+rVV10 relaxation of a slab in our DFT code, 5 runs (64 to 199 atoms): 39 to 1,184 s each on 16 vCPUs (AMD EPYC, Intel Xeon).", "r²SCAN+rVV10 single point of a slab in our DFT code, 2 runs (199 atoms): 657 to 777 s each on 60 vCPUs (Intel Xeon).", "r²SCAN+rVV10 single point of a slab in our DFT code, 3 runs (64 to 135 atoms): 58 to 544 s each on 16 vCPUs (AMD EPYC, Intel Xeon)."]}